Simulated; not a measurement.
{"formula": "Cu2SiO3", "space_group": "Imm2", "property": "spin–orbit splittings at the band edges", "method": {"name": "r²SCAN with spin–orbit coupling", "program": "dft", "known_error": "In our tests on 11 semiconductors with no atom heavier than tellurium, r²SCAN's split-off energies were typically 5% under the measured ones (in Carrier and Wei, arXiv:cond-mat/0403409), while its gaps are usually too narrow, and its spin splittings have had only one test against measurement (Sakano et al., arXiv:1205.3005)."}, "notes": ["The bands, and so the gap, were made self-consistent with spin–orbit coupling, with no atom moved.", "Coordinates of k are in the reciprocal axes of the conventional cell.", "The remaining notes are on the crystal's structure and ground state.", "r²SCAN binds monovalent Cu in oxides too weakly against divalent Cu and the metal, by about 0.1 eV for each Cu atom in our test against measurement. So it makes Cu₂O unstable against CuO and Cu, though the real one is stable.", "r²SCAN puts Cu's and Ag's filled d levels too high, so such a compound's gap is typically 0.8 to 1.5 eV too narrow, and can close."], "caution": "Some of these results are doubtful; see the notes after them.", "structure": {"cell": {"a": 2.834, "b": 10.689, "c": 4.382}, "sites": [["Cu", "4d", 0, 0.278, 0], ["Si", "2a", 0, 0, 0.0418], ["O", "2b", 0, 0.5, 0.341], ["O", "4d", 0, 0.1264, 0.2458]], "relaxed_in": "r²SCAN", "starting_structure": "a guess, made by putting other elements into a known structure and scaling its cell"}, "values": {"r²SCAN_gap_without_the_coupling_eV": 0.94, "r²SCAN_gap_with_the_coupling_eV": 0.93, "valence_top_at": "near k = (0.02, 0.98, 0)", "conduction_bottom_at": "Γ", "valence_spin_splitting_meV": 5, "valence_spin_splitting_coefficient_α_eV_Å": 0.06, "conduction_spin_splitting_meV": 0, "conduction_spin_splitting_coefficient_α_eV_Å": 0.06}, "ground_state": {"method": "r²SCAN", "program": "dft", "energy_above_hull_meV_per_atom": 231, "magnetic_order": "none"}, "notes_on_the_results": {"notes": ["r²SCAN's gap with the coupling, 0.93 eV, is well under HSE06's with spin–orbit coupling, 2.39, which can make the spin splittings many times too large.", "Without the coupling, neither edge is a threefold level that lies clear of the other bands, so no split-off energy is given.", "Spins at the valence edge: the band's two branches lie 5.1 meV apart. The edge lies 0.048 Å⁻¹ from the zone-boundary point k = (0, 1, 0), where time reversal makes them meet, and under 1 meV higher than the band there. Near that point they part by 2αk, with a linear coefficient α of 0.06 eV Å along [1 0 0] and next to nothing across it. The spins keep mostly to one axis, along [0 1 0]. Their component along it makes up 96% of their squared length, with each direction of k weighted by its splitting squared. By the same measure, Rashba's pattern makes up 70%.", "Spins at the conduction edge: the band's two branches lie within 1 meV of each other. Near Γ they part by 2αk, with a linear coefficient α of 0.06 eV Å across [0 0 1] and next to nothing along it. The spins turn the opposite way to k as k goes round the point, in Dresselhaus's pattern. Their component along any one axis makes up at most 68% of their squared length, with each direction of k weighted by its splitting squared. By the same measure, Rashba's pattern makes up 3%.", "The remaining notes are on the crystal's structure and ground state.", "The crystal's relaxation moved far from the starting structure."]}, "run_times": {"this_property": ["r²SCAN+SOC single point with band energies (6 atoms, 240 k-points, with a search for the band edges over many further k-points): 12 s on 16 vCPUs (AMD EPYC)."]}}